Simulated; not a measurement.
{"formula": "Sr2PtAg3Sn4", "space_group": "P-4m2", "property": "plasma frequency and Fermi velocity", "method": {"name": "r²SCAN", "program": "The DFT code and BoltzTraP2 26.3.1", "known_error": "In our tests on 28 metals, its plasma frequencies missed the measured ones by 13% in the median and were mostly too high, most of all in the magnets Fe and FeSn, at 1.7 and 2.6 times the measured."}, "notes": ["BoltzTraP2 interpolated the bands from 1350 irreducible k-points. The sums over the Fermi surface are at 300 K, without spin–orbit coupling. The plasma frequency is Drude's, unscreened. All electrons are taken to have one mean free path λ, which isn't calculated. Correlations that make electrons heavier are left out."], "structure": {"cell": {"a": 4.7, "c": 11.307}, "sites": [["Sr", "2g", 0, 0.5, 0.2376], ["Pt", "1a", 0, 0, 0], ["Ag", "1b", 0.5, 0.5, 0], ["Ag", "2g", 0, 0.5, 0.641], ["Sn", "1c", 0.5, 0.5, 0.5], ["Sn", "1d", 0, 0, 0.5], ["Sn", "2g", 0, 0.5, 0.8805]], "relaxed_in": "r²SCAN", "starting_structure": "a calculated one from the Alexandria database"}, "values": {"plasma_frequency_eV": 4.98, "rms_fermi_velocity_1e5_m_per_s": 7.38, "resistivity_times_mean_free_path_1e-16_ohm_m2": 15.4, "lowest_plasma_frequency_eV": 2.97, "highest_plasma_frequency_eV": 5.73, "resistivity_times_mean_free_path_along_best_axis_1e-16_ohm_m2": 11.9, "resistivity_times_mean_free_path_along_worst_axis_1e-16_ohm_m2": 37.3}, "ground_state": {"method": "r²SCAN", "program": "dft", "energy_above_hull_meV_per_atom": 56, "magnetic_order": "none"}, "notes_on_the_results": {"notes": ["The plasma frequency is 5.73 eV in the ab plane and 2.97 along c, with a root mean square of 4.98. On their own k-mesh, these sums have 0.44 states per eV and atom at the Fermi level.", "The resistivity times λ is 11.9 × 10⁻¹⁶ Ω m² in the ab plane and 37.3 along c, with a harmonic mean of 15.4."]}, "run_times": {"this_property": ["r²SCAN single point with band energies (10 atoms, 196 k-points, bands at 40 k-points): 28 s on 4 vCPUs (AMD EPYC).", "r²SCAN single point with band energies, 9 runs (10 atoms, 196 k-points): from 14 s (bands at 92 k-points) to 55 s (bands at 320 k-points) on 16 vCPUs (AMD EPYC), summing to 5.2 min.", "BoltzTraP2, band interpolation and Boltzmann transport, 5 runs (10 atoms): from 6 s (5 bands, 40 irreducible k-points) to 23 s (6 bands, 1,350 irreducible k-points) on 4 vCPUs (AMD EPYC), summing to 54 s.", "Together these used 89 vCPU-minutes."]}}